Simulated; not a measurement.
{"formula": "Rb3Ce3ZrS8", "space_group": "R-3m", "property": "effective masses", "method": {"name": "r²SCAN+rVV10 without spin–orbit coupling or phonons, as the bare bands' conductivity masses, averaged over each edge's carriers at 300 K", "program": "The DFT code and BoltzTraP2 26.3.1", "known_error": "We have no test on magnets or on bands as narrow as its holes', whose masses depend strongly on the functional, and whose real carriers often hop as small polarons."}, "notes": ["A carrier's mass is the harmonic mean over directions.", "The distance to the next band is the least at one k-point, among the states within 0.1 eV of the edge.", "The masses are averaged over magnetic domains.", "A density-of-states mass is that of one band with both spins which would hold as many carriers.", "The moments are held in their order, which a real crystal may have lost at 300 K. Another order, even of nearly the same energy, can halve or double a heavy mass.", "Values are capped at 50 mₑ. A heavier mass is only rough, and the interpolation's noise can make it far too light.", "The remaining notes are on the crystal's structure and ground state.", "r²SCAN leaves the 4f electron of trivalent Ce at the Fermi level, which can make an insulator a metal. A partly filled 4f shell has several states in r²SCAN, and a calculation can end in one that is up to 0.1 eV per atom above the lowest.", "Beside the open 4f shell of trivalent Ce, Eu or Yb, the gap in r²SCAN+rVV10 usually opens at the 4f levels, and was 4 to 8 times too narrow in our tests on five oxides.", "r²SCAN+rVV10 can choose the wrong magnetic order, or give one to a crystal that really has none."], "caution": "Some of these results are doubtful; see the notes after them.", "values": {"electron_mass_mₑ": 0.93, "electron_masses_by_direction_mₑ": {"in the ab plane": 0.76, "along c": 1.7}, "electron_density_of_states_mass_mₑ": 0.69, "effective_density_of_conduction_states_at_300_K_per_cm3": 1.4e+19, "conduction_bottom_at": "Γ", "distance_to_the_next_conduction_band_of_its_spin_eV": 0.25, "distance_to_the_conduction_bottom_of_the_other_spin_eV": 0.03, "hole_mass_mₑ": "over 50", "hole_masses_by_direction_mₑ": {"in the ab plane": 48, "along c": "over 50"}, "hole_density_of_states_mass_mₑ": 17, "effective_density_of_valence_states_at_300_K_per_cm3": 1.8e+21, "valence_top_at": "Γ", "distance_to_the_next_valence_band_of_its_spin_eV": 0.0, "distance_to_the_valence_top_of_the_other_spin_eV": 0.03}, "structure": {"cell": {"a": 8.234, "c": 23.144}, "sites": [["Rb", "9d", 0.5, 0, 0.5], ["Ce", "9e", 0.5, 0, 0], ["Zr", "3a", 0, 0, 0], ["S", "6c", 0, 0, 0.2667], ["S", "18h", 0.1529, 0.8471, 0.0622]], "relaxed_in": "r²SCAN+rVV10", "starting_structure": "a calculated one from the Alexandria database"}, "ground_state": {"method": "r²SCAN+rVV10", "program": "dft", "energy_above_hull_meV_per_atom": 24, "magnetic_order": "ferrimagnetic", "kind_of_order_is_decided_in_this_method": false}, "notes_on_the_results": {"notes": ["Holes, whose edge lies at Γ: 48.4 mₑ in the ab plane and 2000 along c, with a harmonic mean of 72. Their density-of-states mass, that of one band with both spins which would hold as many carriers as all their valleys do, is 17.0 mₑ. At the edge's own wavevector, the next band of its spin lies 0.07 eV lower. Among the states within 0.1 eV of the edge, that vertical distance falls to zero. The other spin's edge lies about 0.03 eV lower.", "HSE06 puts a band edge in another valley, so the masses may differ from these.", "The gap of these bands, 0.45 eV, is well under HSE06's, 2.48, so their edges may be other states than the real ones, or have other shapes.", "The conduction band may be cerium's 4f, which r²SCAN misplaces.", "A check of the slopes at some points suggests that the interpolation makes the holes about 8% too heavy.", "The remaining notes are on the crystal's structure and ground state.", "The magnetic order is undecided, since the states that were compared may fill their orbitals differently."]}, "run_times": {"this_property": ["r²SCAN+rVV10 single point with band energies, 6 runs (15 atoms, 108 k-points, spin-polarised): from 2.1 min (bands at 320 k-points) to 4.8 min (bands at 100 k-points) on 16 vCPUs, summing to 20 min.", "BoltzTraP2, band interpolation and Boltzmann transport (15 atoms, 9 bands, 198 irreducible k-points): 4 s on 4 vCPUs (AMD EPYC).", "Together these used 5.4 vCPU-hours."]}}